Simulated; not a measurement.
{"series": "Hf0.5Zr0.5O2 with n Y on cation sites and n H on anion sites, in a cell of 32 formula units, stress-free", "what_changes": "the number n", "about": "These values are gathered from the members' own records, and the series may have further members that aren't given here. A pair of members is compared in the methods that have both. The methods disagree on it if two put it in opposite orders, each by more than any stated margin, and it's otherwise too close to tell if one is within that margin. Signs are counted likewise. A percentage is null where the mean size is within the margin. Agreement between methods doesn't show that they're right.", "quantities": [{"quantity": "the monoclinic (P2₁/c) phase's energy over the polar phase's, in meV per formula unit", "methods_and_checks": ["DFT, from structures that the learned potential PET-MAD proposed. Each semilocal functional has its own relaxations, and any other method is a single point on those of r²SCAN+rVV10. The nearest checks against measurements follow, for r²SCAN+rVV10. The tetragonal phase's energy over the monoclinic's at 0 K, against the heats of that change in hot HfO2 and ZrO2: 28% too high on 2 values (mark 30%); the change is 98% off. This missed our marks. Whether the dopants with which one lab found a high remanent polarisation (Y, La, Sr, Ba, Nd, Sm and Er) favour polar over monoclinic HfO2, at 6.25%, more than those with a low one (Al, Ga, In, Mg, Co and Ni): 42 of 42 pairs go the right way. This met our marks. The order within either group wasn't tested. Which way HfO2's phases move with more Y, Sr, Ba, Mg or Ce, against experiment: 5 of 6 go the right way. This met our marks. The wrong one is Mg's."], "members": [{"member": "n = 0 (Hf16Zr16O64)", "r²SCAN+rVV10": -38.9, "r²SCAN": -55.7, "PBEsol": -56.4, "LDA": -44.2, "HSE06": -65.6}, {"member": "n = 1 (Zr16Hf15YO63H)", "r²SCAN+rVV10": -35.2, "r²SCAN": -52.0, "PBEsol": -52.7, "LDA": -40.4, "HSE06": -62.7}, {"member": "n = 2 (Hf15Zr15Y2O62H2)", "r²SCAN+rVV10": -30.6, "r²SCAN": -47.5, "PBEsol": -48.1, "LDA": -35.7, "HSE06": -59.3}], "agreement": {"margin": 2.0, "all methods": {"on_each_member's_sign": {"agree": 3, "disagree": 0}, "on_each_pair's_order": {"agree": 3, "disagree": 0}}, "r²SCAN against r²SCAN+rVV10": {"on_each_member's_sign": {"agree": 3, "disagree": 0}, "on_each_pair's_order": {"agree": 3, "disagree": 0}, "mean_difference": -16.8, "mean_absolute_difference_as_percent_of_the_mean_size": 48.2, "mean_absolute_difference_in_changes_between_members_as_percent_of_their_mean_size": 1.2}, "PBEsol against r²SCAN+rVV10": {"on_each_member's_sign": {"agree": 3, "disagree": 0}, "on_each_pair's_order": {"agree": 3, "disagree": 0}, "mean_difference": -17.5, "mean_absolute_difference_as_percent_of_the_mean_size": 50.1, "mean_absolute_difference_in_changes_between_members_as_percent_of_their_mean_size": 0.0}, "LDA against r²SCAN+rVV10": {"on_each_member's_sign": {"agree": 3, "disagree": 0}, "on_each_pair's_order": {"agree": 3, "disagree": 0}, "mean_difference": -5.2, "mean_absolute_difference_as_percent_of_the_mean_size": 14.9, "mean_absolute_difference_in_changes_between_members_as_percent_of_their_mean_size": 2.4}, "HSE06 against r²SCAN+rVV10": {"on_each_member's_sign": {"agree": 3, "disagree": 0}, "on_each_pair's_order": {"agree": 3, "disagree": 0}, "mean_difference": -27.6, "mean_absolute_difference_as_percent_of_the_mean_size": 79.2, "mean_absolute_difference_in_changes_between_members_as_percent_of_their_mean_size": 24.1}}}, {"quantity": "the tetragonal (P4₂/nmc) phase's energy over the polar phase's, in meV per formula unit", "methods_and_checks": ["DFT, from structures that the learned potential PET-MAD proposed. Each semilocal functional has its own relaxations, and any other method is a single point on those of r²SCAN+rVV10. The nearest checks against measurements follow, for r²SCAN+rVV10. The tetragonal phase's energy over the monoclinic's at 0 K, against the heats of that change in hot HfO2 and ZrO2: 28% too high on 2 values (mark 30%); the change is 98% off. This missed our marks. Whether the dopants with which one lab found a high remanent polarisation (Y, La, Sr, Ba, Nd, Sm and Er) favour polar over monoclinic HfO2, at 6.25%, more than those with a low one (Al, Ga, In, Mg, Co and Ni): 42 of 42 pairs go the right way. This met our marks. The order within either group wasn't tested. Which way HfO2's phases move with more Y, Sr, Ba, Mg or Ce, against experiment: 5 of 6 go the right way. This met our marks. The wrong one is Mg's."], "members": [{"member": "n = 0 (Hf16Zr16O64)", "r²SCAN+rVV10": 53.9, "r²SCAN": 56.4, "PBEsol": 50.5, "LDA": 39.2, "HSE06": 54.2}, {"member": "n = 1 (Zr16Hf15YO63H)", "r²SCAN+rVV10": 48.6, "r²SCAN": 51.5, "PBEsol": 45.4, "LDA": 33.3, "HSE06": 49.8}, {"member": "n = 2 (Hf15Zr15Y2O62H2)", "note": "Its own record lists a doubt. Of the Hf and Zr that could have eight bonds in the tetragonal cell, fewer keep them in r²SCAN (57%) than in r²SCAN+rVV10 (93%). So that cell has distorted there, and part of the difference between the functionals is one of structure.", "r²SCAN+rVV10": 40.0, "PBEsol": 36.6, "LDA": 23.4, "HSE06": 42.1}]}, {"quantity": "the polar phase's gap, in eV", "methods_and_checks": ["DFT, from structures that the learned potential PET-MAD proposed. Each semilocal functional has its own relaxations, and any other method is a single point on those of r²SCAN+rVV10. The gap counts a defect's level. The nearest checks against measurements follow. The HSE06 gap, against a film of Hf0.5Zr0.5O2: 6% too high on 1 value (mark 10%). This met our marks."], "members": [{"member": "n = 0 (Hf16Zr16O64)", "r²SCAN+rVV10": 4.58, "r²SCAN": 4.58, "PBEsol": 4.03, "LDA": 4.05, "HSE06": 5.72}, {"member": "n = 1 (Zr16Hf15YO63H)", "r²SCAN+rVV10": 4.55, "r²SCAN": 4.55, "PBEsol": 4.0, "LDA": 4.02, "HSE06": 5.67}, {"member": "n = 2 (Hf15Zr15Y2O62H2)", "r²SCAN+rVV10": 4.54, "r²SCAN": 4.54, "PBEsol": 4.0, "LDA": 4.01, "HSE06": 5.66}], "agreement": {"margin": 0.03, "all methods": {"on_each_member's_sign": {"agree": 3, "disagree": 0}, "on_each_pair's_order": {"agree": 0, "disagree": 0, "too_close_to_tell": 3}}, "r²SCAN against r²SCAN+rVV10": {"on_each_member's_sign": {"agree": 3, "disagree": 0}, "on_each_pair's_order": {"agree": 1, "disagree": 0, "too_close_to_tell": 2}, "mean_difference": 0.0, "mean_absolute_difference_as_percent_of_the_mean_size": 0.0, "mean_absolute_difference_in_changes_between_members_as_percent_of_their_mean_size": null}, "PBEsol against r²SCAN+rVV10": {"on_each_member's_sign": {"agree": 3, "disagree": 0}, "on_each_pair's_order": {"agree": 0, "disagree": 0, "too_close_to_tell": 3}, "mean_difference": -0.547, "mean_absolute_difference_as_percent_of_the_mean_size": 12.0, "mean_absolute_difference_in_changes_between_members_as_percent_of_their_mean_size": null}, "LDA against r²SCAN+rVV10": {"on_each_member's_sign": {"agree": 3, "disagree": 0}, "on_each_pair's_order": {"agree": 1, "disagree": 0, "too_close_to_tell": 2}, "mean_difference": -0.53, "mean_absolute_difference_as_percent_of_the_mean_size": 11.6, "mean_absolute_difference_in_changes_between_members_as_percent_of_their_mean_size": null}, "HSE06 against r²SCAN+rVV10": {"on_each_member's_sign": {"agree": 3, "disagree": 0}, "on_each_pair's_order": {"agree": 1, "disagree": 0, "too_close_to_tell": 2}, "mean_difference": 1.13, "mean_absolute_difference_as_percent_of_the_mean_size": 24.7, "mean_absolute_difference_in_changes_between_members_as_percent_of_their_mean_size": null}}}, {"quantity": "the barrier to uniform reversal by the tetragonal structure, in meV per formula unit", "methods_and_checks": ["DFT, from structures that the learned potential PET-MAD proposed. Each semilocal functional has its own relaxations, and any other method is a single point on those of r²SCAN+rVV10. A barrier is its top over the starting state, so it leaves out the larger climb from any lower structure on the way. Barriers have no measured values. The nearest checks against measurements follow, for r²SCAN+rVV10. The steepest slope of a uniform reversal's energy against its polarisation, on the route where it's least, against the coercive fields along c of (111) HfO2 films with Ce, Y or Zr: 7.7 times as large on 5 values (mark 50%). This missed our marks. Films switch by nuclei and moving walls."], "members": [{"member": "n = 0 (Hf16Zr16O64)", "r²SCAN+rVV10": 62.2, "r²SCAN": 61.1, "PBEsol": 59.2, "LDA": 56.9, "HSE06": 59.4}, {"member": "n = 1 (Zr16Hf15YO63H)", "r²SCAN+rVV10": 57.9, "r²SCAN": 57.0, "PBEsol": 55.0, "LDA": 52.5, "HSE06": 55.6}, {"member": "n = 2 (Hf15Zr15Y2O62H2)", "r²SCAN+rVV10": 57.1, "r²SCAN": 56.1, "PBEsol": 54.1, "LDA": 51.9, "HSE06": 55.2}], "agreement": {"margin": 2.0, "all methods": {"on_each_member's_sign": {"agree": 3, "disagree": 0}, "on_each_pair's_order": {"agree": 2, "disagree": 0, "too_close_to_tell": 1}}, "r²SCAN against r²SCAN+rVV10": {"on_each_member's_sign": {"agree": 3, "disagree": 0}, "on_each_pair's_order": {"agree": 2, "disagree": 0, "too_close_to_tell": 1}, "mean_difference": -1.0, "mean_absolute_difference_as_percent_of_the_mean_size": 1.7, "mean_absolute_difference_in_changes_between_members_as_percent_of_their_mean_size": 3.9}, "PBEsol against r²SCAN+rVV10": {"on_each_member's_sign": {"agree": 3, "disagree": 0}, "on_each_pair's_order": {"agree": 2, "disagree": 0, "too_close_to_tell": 1}, "mean_difference": -2.97, "mean_absolute_difference_as_percent_of_the_mean_size": 5.0, "mean_absolute_difference_in_changes_between_members_as_percent_of_their_mean_size": 2.0}, "LDA against r²SCAN+rVV10": {"on_each_member's_sign": {"agree": 3, "disagree": 0}, "on_each_pair's_order": {"agree": 2, "disagree": 0, "too_close_to_tell": 1}, "mean_difference": -5.3, "mean_absolute_difference_as_percent_of_the_mean_size": 9.0, "mean_absolute_difference_in_changes_between_members_as_percent_of_their_mean_size": 3.9}, "HSE06 against r²SCAN+rVV10": {"on_each_member's_sign": {"agree": 3, "disagree": 0}, "on_each_pair's_order": {"agree": 2, "disagree": 0, "too_close_to_tell": 1}, "mean_difference": -2.33, "mean_absolute_difference_as_percent_of_the_mean_size": 4.0, "mean_absolute_difference_in_changes_between_members_as_percent_of_their_mean_size": 17.6}}}, {"quantity": "the barrier to uniform reversal across the cation planes, in meV per formula unit", "methods_and_checks": ["DFT, from structures that the learned potential PET-MAD proposed. Each semilocal functional has its own relaxations, and any other method is a single point on those of r²SCAN+rVV10. A barrier is its top over the starting state, so it leaves out the larger climb from any lower structure on the way. Barriers have no measured values. The nearest checks against measurements follow, for r²SCAN+rVV10. The steepest slope of a uniform reversal's energy against its polarisation, on the route where it's least, against the coercive fields along c of (111) HfO2 films with Ce, Y or Zr: 7.7 times as large on 5 values (mark 50%). This missed our marks. Films switch by nuclei and moving walls."], "members": [{"member": "n = 0 (Hf16Zr16O64)", "r²SCAN+rVV10": 148.2, "r²SCAN": 161.8, "PBEsol": 152.4, "LDA": 148.3, "HSE06": 181.5}, {"member": "n = 1 (Zr16Hf15YO63H)", "r²SCAN+rVV10": 144.6, "r²SCAN": 157.5, "PBEsol": 147.6, "LDA": 142.6, "HSE06": 176.8}, {"member": "n = 2 (Hf15Zr15Y2O62H2)", "r²SCAN+rVV10": 141.2, "r²SCAN": 153.3, "PBEsol": 145.0, "LDA": 142.2, "HSE06": 172.2}], "agreement": {"margin": 2.0, "all methods": {"on_each_member's_sign": {"agree": 3, "disagree": 0}, "on_each_pair's_order": {"agree": 2, "disagree": 0, "too_close_to_tell": 1}}, "r²SCAN against r²SCAN+rVV10": {"on_each_member's_sign": {"agree": 3, "disagree": 0}, "on_each_pair's_order": {"agree": 3, "disagree": 0}, "mean_difference": 12.9, "mean_absolute_difference_as_percent_of_the_mean_size": 8.9, "mean_absolute_difference_in_changes_between_members_as_percent_of_their_mean_size": 21.4}, "PBEsol against r²SCAN+rVV10": {"on_each_member's_sign": {"agree": 3, "disagree": 0}, "on_each_pair's_order": {"agree": 3, "disagree": 0}, "mean_difference": 3.67, "mean_absolute_difference_as_percent_of_the_mean_size": 2.5, "mean_absolute_difference_in_changes_between_members_as_percent_of_their_mean_size": 17.1}, "LDA against r²SCAN+rVV10": {"on_each_member's_sign": {"agree": 3, "disagree": 0}, "on_each_pair's_order": {"agree": 2, "disagree": 0, "too_close_to_tell": 1}, "mean_difference": -0.3, "mean_absolute_difference_as_percent_of_the_mean_size": 0.7, "mean_absolute_difference_in_changes_between_members_as_percent_of_their_mean_size": 42.9}, "HSE06 against r²SCAN+rVV10": {"on_each_member's_sign": {"agree": 3, "disagree": 0}, "on_each_pair's_order": {"agree": 3, "disagree": 0}, "mean_difference": 32.2, "mean_absolute_difference_as_percent_of_the_mean_size": 22.2, "mean_absolute_difference_in_changes_between_members_as_percent_of_their_mean_size": 32.9}}}, {"quantity": "the barrier on the lowest free path found, in meV per formula unit", "methods_and_checks": ["DFT, from structures that the learned potential PET-MAD proposed. Each semilocal functional has its own relaxations, and any other method is a single point on those of r²SCAN+rVV10. A barrier is its top over the starting state, so it leaves out the larger climb from any lower structure on the way. On a free path the rows of atoms needn't reverse in step, so its barrier depends on the cell's size. The main method is r²SCAN+rVV10. The other methods have only the saddle that is highest in the main one. Barriers have no measured values. The nearest checks against measurements follow, for r²SCAN+rVV10. The steepest slope of a uniform reversal's energy against its polarisation, on the route where it's least, against the coercive fields along c of (111) HfO2 films with Ce, Y or Zr: 7.7 times as large on 5 values (mark 50%). This missed our marks. Films switch by nuclei and moving walls."], "members": [{"member": "n = 0 (Hf16Zr16O64)", "r²SCAN+rVV10": 56.8, "r²SCAN": 61.4, "PBEsol": 56.3, "LDA": 55.9}, {"member": "n = 1 (Zr16Hf15YO63H)", "note": "Its rows are in step at its top.", "r²SCAN+rVV10": 55.6, "r²SCAN": 55.0, "PBEsol": 52.7, "LDA": 49.2, "HSE06": 53.4}, {"member": "n = 2 (Hf15Zr15Y2O62H2)", "r²SCAN+rVV10": 46.2, "r²SCAN": 50.4, "PBEsol": 45.5, "LDA": 44.9, "HSE06": 55.5}]}, {"quantity": "the polarisation that reverses by the tetragonal structure, in μC/cm²", "methods_and_checks": ["DFT, from structures that the learned potential PET-MAD proposed. Each semilocal functional has its own relaxations, and any other method is a single point on those of r²SCAN+rVV10. The nearest checks against measurements follow, for r²SCAN+rVV10. The polarisation by the tetragonal route, against spontaneous ones inferred from Y-doped HfO2 films: 12% off on 3 values (mark 20%). This met our marks. That polarisation, against √3 times the remanent one of (111) HfO2 films with Ce, Y or Zr: 2.1 times as large on 5 values (mark 20%); the changes are 46% off; 2 of 2 go the right way. This missed our marks. A remanent value counts only the part of a film that is polar and switches."], "members": [{"member": "n = 0 (Hf16Zr16O64)", "r²SCAN+rVV10": 53.8, "r²SCAN": 52.0, "PBEsol": 54.5, "LDA": 56.7}, {"member": "n = 1 (Zr16Hf15YO63H)", "r²SCAN+rVV10": 51.8, "r²SCAN": 49.9, "PBEsol": 52.4, "LDA": 54.4}, {"member": "n = 2 (Hf15Zr15Y2O62H2)", "r²SCAN+rVV10": 49.7, "r²SCAN": 47.9, "PBEsol": 50.3, "LDA": 52.2}], "agreement": {"margin": 0.3, "all methods": {"on_each_member's_sign": {"agree": 3, "disagree": 0}, "on_each_pair's_order": {"agree": 3, "disagree": 0}}, "r²SCAN against r²SCAN+rVV10": {"on_each_member's_sign": {"agree": 3, "disagree": 0}, "on_each_pair's_order": {"agree": 3, "disagree": 0}, "mean_difference": -1.83, "mean_absolute_difference_as_percent_of_the_mean_size": 3.5, "mean_absolute_difference_in_changes_between_members_as_percent_of_their_mean_size": 2.4}, "PBEsol against r²SCAN+rVV10": {"on_each_member's_sign": {"agree": 3, "disagree": 0}, "on_each_pair's_order": {"agree": 3, "disagree": 0}, "mean_difference": 0.633, "mean_absolute_difference_as_percent_of_the_mean_size": 1.2, "mean_absolute_difference_in_changes_between_members_as_percent_of_their_mean_size": 2.4}, "LDA against r²SCAN+rVV10": {"on_each_member's_sign": {"agree": 3, "disagree": 0}, "on_each_pair's_order": {"agree": 3, "disagree": 0}, "mean_difference": 2.67, "mean_absolute_difference_as_percent_of_the_mean_size": 5.2, "mean_absolute_difference_in_changes_between_members_as_percent_of_their_mean_size": 9.8}}}, {"quantity": "the polarisation that reverses across the cation planes, in μC/cm²", "methods_and_checks": ["DFT, from structures that the learned potential PET-MAD proposed. Each semilocal functional has its own relaxations, and any other method is a single point on those of r²SCAN+rVV10. The nearest checks against measurements follow, for r²SCAN+rVV10. The polarisation by the tetragonal route, against spontaneous ones inferred from Y-doped HfO2 films: 12% off on 3 values (mark 20%). This met our marks. That polarisation, against √3 times the remanent one of (111) HfO2 films with Ce, Y or Zr: 2.1 times as large on 5 values (mark 20%); the changes are 46% off; 2 of 2 go the right way. This missed our marks. A remanent value counts only the part of a film that is polar and switches."], "members": [{"member": "n = 0 (Hf16Zr16O64)", "r²SCAN+rVV10": 67.3, "r²SCAN": 68.5, "PBEsol": 67.0, "LDA": 66.7}, {"member": "n = 1 (Zr16Hf15YO63H)", "r²SCAN+rVV10": 66.7, "r²SCAN": 68.0, "PBEsol": 66.5, "LDA": 66.4}, {"member": "n = 2 (Hf15Zr15Y2O62H2)", "r²SCAN+rVV10": 66.1, "r²SCAN": 67.3, "PBEsol": 65.9, "LDA": 65.9}], "agreement": {"margin": 0.3, "all methods": {"on_each_member's_sign": {"agree": 3, "disagree": 0}, "on_each_pair's_order": {"agree": 2, "disagree": 0, "too_close_to_tell": 1}}, "r²SCAN against r²SCAN+rVV10": {"on_each_member's_sign": {"agree": 3, "disagree": 0}, "on_each_pair's_order": {"agree": 3, "disagree": 0}, "mean_difference": 1.23, "mean_absolute_difference_as_percent_of_the_mean_size": 1.8, "mean_absolute_difference_in_changes_between_members_as_percent_of_their_mean_size": 8.3}, "PBEsol against r²SCAN+rVV10": {"on_each_member's_sign": {"agree": 3, "disagree": 0}, "on_each_pair's_order": {"agree": 3, "disagree": 0}, "mean_difference": -0.233, "mean_absolute_difference_as_percent_of_the_mean_size": 0.3, "mean_absolute_difference_in_changes_between_members_as_percent_of_their_mean_size": 8.3}, "LDA against r²SCAN+rVV10": {"on_each_member's_sign": {"agree": 3, "disagree": 0}, "on_each_pair's_order": {"agree": 2, "disagree": 0, "too_close_to_tell": 1}, "mean_difference": -0.367, "mean_absolute_difference_as_percent_of_the_mean_size": 0.5, "mean_absolute_difference_in_changes_between_members_as_percent_of_their_mean_size": 33.3}}}]}